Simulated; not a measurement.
{"formula": "C6H18Cl4CoN2", "space_group": "P-1", "property": "Bader charges", "method": {"name": "r²SCAN+rVV10, with Bader's analysis of the density", "program": "our DFT code", "known_error": "In our tests on over 100 crystals, our DFT code's and VASP's mean charges of an element differed by 0.01 e in the median, and by about 0.3 e at most, in perchlorates, where our DFT code's match a calculation with all the electrons."}, "notes": ["Sites are numbered by element in the order of the structure's list, and are given only where an element's atoms differ by 0.05 e or more.", "A Bader charge is not an oxidation state: in a salt it's usually smaller, and in an alloy it also counts how the atoms share the space.", "Our own script averages the atoms' charges, and gives any maximum of the density on a bond between two like atoms of a non-metal or metalloid to those atoms.", "The remaining notes are on the crystal's structure and ground state.", "Without a U, the gap in r²SCAN+rVV10 of a compound with moments on an open d shell can be several times too narrow.", "r²SCAN+rVV10 can choose the wrong magnetic order, or give one to a crystal that really has none."], "caution": "The crystal's structure or ground state is in some doubt; see the notes after the results.", "values": {"mean_charges_e": {"N": -1.13, "H": 0.18, "Co": 1.15, "C": 0.11, "Cl": -0.69}, "charges_of_unlike_sites_e": {"H1": 0.01, "H2": 0.01, "H3": 0.48, "H4": 0.48, "H5": 0.01, "H6": 0.02, "H7": 0.47, "H8": 0.48, "H9": 0.02, "H10": 0.03, "H11": 0.49, "H12": 0.48, "H13": 0.05, "H14": 0.02, "H15": 0.05, "H16": 0.05, "H17": -0.01, "H18": 0.08, "C1": 0.01, "C2": 0.02, "C3": 0.02, "C4": 0.29, "C5": 0.28, "C6": 0.02}, "mean_basin_volumes_Å3": {"N": 12.5, "H": 5.5, "Co": 12.6, "C": 8.2, "Cl": 33.1}}, "structure": {"cell": {"a": 7.214, "b": 9.714, "c": 9.579, "alpha": 77.96, "beta": 92.63, "gamma": 91.63}, "sites": [["N", "2i", 0.2271, 0.1222, 0.1005], ["N", "2i", 0.2903, 0.7773, 0.4917], ["H", "2i", 0.0376, 0.361, 0.4557], ["H", "2i", 0.0619, 0.528, 0.3456], ["H", "2i", 0.113, 0.1257, 0.1606], ["H", "2i", 0.1861, 0.7984, 0.4133], ["H", "2i", 0.1523, 0.3957, 0.0968], ["H", "2i", 0.2308, 0.5631, 0.721], ["H", "2i", 0.1773, 0.1282, -0.0029], ["H", "2i", 0.2449, 0.8018, 0.5844], ["H", "2i", 0.2323, 0.3796, 0.9301], ["H", "2i", 0.2728, 0.4245, 0.6355], ["H", "2i", 0.2905, 0.0265, 0.1352], ["H", "2i", 0.3996, 0.8439, 0.458], ["H", "2i", 0.3517, 0.6006, 0.4121], ["H", "2i", 0.3416, 0.601, 0.0053], ["H", "2i", 0.3982, 0.2334, 0.2212], ["H", "2i", 0.4902, 0.6252, 0.5621], ["H", "2i", 0.4601, 0.5028, 0.155], ["H", "2i", 0.483, 0.2195, 0.0545], ["Co", "2i", 0.234, 0.0656, 0.7067], ["C", "2i", 0.0166, 0.5319, 0.5659], ["C", "2i", 0.2201, 0.5318, 0.6176], ["C", "2i", 0.2769, 0.3807, 0.0408], ["C", "2i", 0.3483, 0.6275, 0.517], ["C", "2i", 0.3609, 0.2402, 0.1085], ["C", "2i", 0.4147, 0.5024, 0.044], ["Cl", "2i", -0.0001, 0.8208, 0.2185], ["Cl", "2i", 0.1777, 0.8333, 0.793], ["Cl", "2i", 0.262, 0.1118, 0.4688], ["Cl", "2i", 0.4969, 0.1412, 0.8042]], "relaxed_in": "r²SCAN+rVV10", "starting_structure": "a measured one from the Crystallography Open Database"}, "ground_state": {"method": "r²SCAN+rVV10", "program": "our DFT code", "energy_above_hull_meV_per_atom": 49, "magnetic_order": "ferromagnetic", "kind_of_order_is_decided_in_this_method": false}, "notes_on_the_results": {"notes": ["The basins leave out 3% of the cell, where the density is under 0.001 electrons per bohr³.", "The remaining notes are on the crystal's structure and ground state.", "Its volume ends 6% smaller than in the measured structure from which it began. The calculation leaves out thermal and zero-point expansion.", "The magnetic order is undecided, since the lowest states are too close to rank with confidence."]}, "run_times": {"this_property": ["Our DFT code, r²SCAN+rVV10 single point with Bader charges (62 atoms, 64 k-points, spin-polarised): 75 s on 16 vCPUs (AMD EPYC)."]}}